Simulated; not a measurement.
{"formula": "YCu6Au6", "space_group": "Immm", "property": "Mössbauer parameters", "of": {"nucleus": "197Au"}, "method": {"name": "r²SCAN", "program": "dft", "known_error": "Those of linear gold(I) were 11 to 38% too small, and those of square-planar gold(III) up to 1.9 mm/s off, most of all where the measured one is near zero."}, "notes": ["Spin–orbit coupling is left out, which can move the gradients at and beside Au. In our tests it moved some heavy elements' by next to nothing, and Bi's in Bi₂Se₃ by over half.", "The line was fitted to shifts from −1.47 to +2.45 mm/s, so one outside that range may be further off."], "values": {"sites": {"Au1": {"isomer_shift_mm_per_s": null, "quadrupole_splitting_mm_per_s": -1.5, "Vzz_1e21_V_per_m2": -13.0, "asymmetry": 0.72, "Vzz_axis": "along c"}, "Au2": {"isomer_shift_mm_per_s": null, "quadrupole_splitting_mm_per_s": -2.03, "Vzz_1e21_V_per_m2": -19.1, "asymmetry": 0.12, "Vzz_axis": "along c"}, "Au3": {"isomer_shift_mm_per_s": null, "quadrupole_splitting_mm_per_s": 1.85, "Vzz_1e21_V_per_m2": 17.4, "asymmetry": 0.05, "Vzz_axis": "along c (along its bonds to Au and Y)"}}}, "structure": {"cell": {"a": 5.11, "b": 8.898, "c": 8.906}, "sites": [["Y", "2a", 0, 0, 0], ["Cu", "4j", 0.5, 0, 0.2382], ["Cu", "8k", 0.25, 0.25, 0.25], ["Au", "4g", 0, 0.3413, 0], ["Au", "4h", 0, 0.3156, 0.5], ["Au", "4i", 0, 0, 0.335]], "relaxed_in": "r²SCAN", "starting_structure": "a calculated one from the Alexandria database"}, "ground_state": {"method": "r²SCAN", "program": "dft", "energy_above_hull_meV_per_atom": 0, "magnetic_order": "none"}, "notes_on_the_results": {"notes": ["The parameters are for atoms at rest. Velocities are for the γ ray of 77.3 keV. The splitting has the sign of eQVzz, for the ground level's tabulated quadrupole moment Q of +547 mb (Stone, IAEA, INDC(NDS)-0833, 2021). A site's number counts its element's sites in the structure's order.", "At Au1 the isomer shift comes out as +2.29 mm/s.", "At Au2 the isomer shift comes out as +3.25 mm/s.", "At Au3 the isomer shift comes out as +2.78 mm/s.", "By Löwdin's projections in the DFT code, Au1's d orbitals hold 9.75 electrons, and dxy + dx²−y² − (dxz + dyz)/2 − dz² is +0.01, with z along the axis of Vzz; Au2's d orbitals hold 9.71 electrons, and dxy + dx²−y² − (dxz + dyz)/2 − dz² is +0.01, with z along the axis of Vzz; Au3's d orbitals hold 9.75 electrons, and dxy + dx²−y² − (dxz + dyz)/2 − dz² is +0.02, with z along the axis of Vzz. These counts move charge from anions to cations, so they compare only between sites with like neighbours, and to about 0.03 electron. A positive imbalance makes Vzz more positive, but uneven p orbitals, which aren't counted, often outweigh it.", "The isomer shift is against a source in Pt, from the density at the nucleus by a straight line that is fitted to the measured shifts of 12 sites. It misses those by nearly a fifth of their range, so the shift isn't given as a value."]}, "run_times": {"this_property": ["r²SCAN single point with electric field gradients (13 atoms, 1,029 k-points): 2.4 min on 4 vCPUs (Intel Xeon).", "r²SCAN single point with electric field gradients on a coarser k-mesh as a check (13 atoms, 500 k-points): 1.7 min on 4 vCPUs (Intel Xeon).", "r²SCAN single point (13 atoms, 500 k-points): 20 s on 16 vCPUs (AMD EPYC).", "Together these used 22 vCPU-minutes."]}}